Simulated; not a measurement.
{"material": "amorphous SiO₂/largely crystalline HfO₂ with an oxide layer of 75% Ba and 25% Ta", "family": "dipole layers between amorphous silica and largely crystalline hafnia", "design": {"dopant": "Ta", "codopant": "Ba", "share": 75}, "added_cations_1e14_per_cm2": {"Ba": 5.44, "Ta": 1.81}, "method": "Learned potentials made this structure. NEP89 quenched the two films, and PET-MAD relaxed them, and then, with every mass set to 25 u, melted the middle of the stack at 5000 K, held it at 3200 K for 4.5 ps, cooled it to 1400 K in 9 ps and then to 100 K, and relaxed it. r²SCAN at 500 eV (PAW, Γ point, dipole correction) then relaxed it for up to 12 steps, towards 0.12 eV/Å. Atoms tagged 0 stayed where the potentials put them, and those tagged 2 moved as one body. The undoped stacks' and crystalline oxides' values were calculated beforehand in the DFT code, with the same PAW files. A threshold shift is the vacuum step of a blank, which is the same stack with a layer of HfO₂, less this stack's.", "check_against_measurements": "This method missed its check: for six elements, differences between mean shifts were 0.32 V off, where 0.25 was allowed and predicting no change gives 0.44. That supports a large change's direction, and not its size. The other quantities are unchecked. No measured shift was compared for Ba.", "limits": "There is no silicon channel, gate metal or fixed charge, and the layer was put at the interface by hand. The potentials have no explicit long-range electrostatics. PET-MAD's energies favour large dipoles more than r²SCAN's do, so it probably exaggerates differences between layers. The slab's free faces can set its gap. The melt's height is fixed by an assumed volume for each oxide, which the added thickness mostly repeats.", "note": "This is one small glass. Its step scatters from glass to glass by 0.6 to 1.2 V, depending on the layer, so only the mean of many is a prediction. A state's shares are as the DFT code divides it among the atoms, and another division would give other shares.", "zero_of_the_shifts": "The blank only adds HfO₂ to HfO₂, which should shift nothing, yet its vacuum step lies 0.26 ± 0.05 V from that of the stack with no layer, for an unknown cause. So the zero of these shifts is unsure by about that much, and those from the blank were mostly more negative than the measured ones.", "threshold_shift_of_all_cells_V": {"mean": -1.09, "standard_error": 0.079, "cells": 127, "mean_from_the_stack_with_no_layer": -0.825}, "r2SCAN": {"vacuum_step_hafnia_less_silica_eV": -1.49, "slab_gap_eV": 4.001, "highest_filled_state_shares": {"Si": 0.04, "O": 0.95, "Hf": 0.0, "Ba": 0.01, "Ta": 0.0}, "lowest_empty_state_shares": {"Si": 0.0, "O": 0.41, "Hf": 0.35, "Ba": 0.02, "Ta": 0.22}, "threshold_shift_V": 0.528, "largest_force_left_eV_per_angstrom": 0.101, "dopants": {"Ba": {"effective_coordination_number": 5.72, "oxygen_bond_angstrom": 2.721, "share_of_its_oxygens_on_Si": 0.43, "share_of_its_oxygens_on_Hf": 0.63}, "Ta": {"effective_coordination_number": 3.93, "oxygen_bond_angstrom": 1.852, "share_of_its_oxygens_on_Si": 0.0, "share_of_its_oxygens_on_Hf": 0.75}}, "Si_O_Si_bridges": 45, "oxygens_on_one_Si": 7, "O_O_bonds": 0}, "structure_from_the_learned_potentials": {"cell_angstrom": [10.5, 10.5, 30.0], "elements": "Si O Si O O Si Si O Si O O O O Si O Si O O O O Si O Si O O Si Si Si O O O O Si O O Si O O O Si O O O Si O Si O O O O O O O Si Si O O O O O O O Si Si Si O Si O O Si O O Hf Hf Hf Hf Hf O O O Hf Hf O Hf Hf O O O O O O Hf O O O O O O Hf Hf O Hf O O O O O O Hf O O O Hf O Hf O Hf Hf O O O O O Hf O Hf O O O O O Hf Hf O Hf Hf O O O O O O O O Ba O O Ta Ba O O O O Ba Ta O O O O O Ba Ba Ba", "tags": "1111001010010000000001011110000101010010101000101011001100011111111100112221222221112211211212121111121211121212221211212212121212211221211121221111111111111111111", "positions_angstrom": [[7.2, 4.783, 9.206], [4.373, 3.273, 11.838], [0.897, 1.87, 11.305], [6.234, 9.486, 12.027], [0.617, 8.298, 5.889], [5.634, 7.336, 8.57], [5.429, 4.374, 11.474], [6.863, 6.361, 9.02], [10.32, 9.743, 12.13], [8.092, 10.269, 7.966], [0.619, 5.64, 6.025], [4.98, 8.16, 9.823], [3.835, 1.949, 5.399], [0.667, 4.243, 6.855], [4.625, 6.351, 7.744], [8.202, 0.136, 6.371], [4.425, 3.103, 7.64], [7.179, 9.641, 5.559], [0.771, 4.534, 8.454], [8.822, 2.155, 8.6], [4.677, 1.736, 8.479], [5.943, 4.123, 9.954], [8.435, 2.931, 7.233], [2.602, 9.259, 9.529], [6.679, 4.572, 12.46], [3.136, 6.311, 11.58], [3.916, 1.683, 11.572], [1.352, 7.004, 6.485], [7.817, 1.752, 6.248], [5.42, 7.312, 5.398], [9.778, 3.491, 6.533], [0.201, 9.296, 10.612], [3.579, 0.453, 6.042], [7.344, 1.188, 13.078], [2.006, 3.444, 6.422], [3.804, 9.021, 10.584], [9.753, 10.49, 5.891], [1.272, 7.04, 8.119], [3.306, 7.965, 11.753], [5.799, 8.831, 5.964], [3.894, 10.424, 11.374], [2.869, 7.014, 5.937], [2.328, 1.849, 12.065], [7.788, 0.97, 9.014], [6.238, 1.427, 8.803], [0.658, 9.84, 6.387], [8.509, 4.542, 10.106], [2.009, 0.063, 5.832], [0.103, 5.953, 10.483], [0.725, 9.852, 7.996], [7.967, 0.559, 10.558], [0.639, 9.037, 13.295], [3.978, 0.544, 7.62], [3.627, 3.347, 6.245], [9.772, 4.677, 11.102], [1.112, 1.102, 9.881], [5.976, 8.555, 7.557], [4.214, 4.76, 5.646], [7.401, 4.099, 7.756], [2.31, 5.756, 12.79], [10.47, 0.888, 12.245], [3.976, 1.852, 9.912], [6.022, 1.518, 14.043], [1.205, 5.889, 9.279], [7.469, 10.441, 11.982], [4.712, 5.848, 11.568], [1.179, 10.016, 9.508], [9.298, 5.051, 12.605], [4.566, 9.791, 5.481], [4.319, 6.324, 6.141], [8.74, 9.494, 12.502], [2.611, 5.938, 10.07], [6.836, 4.325, 23.071], [9.423, 2.571, 24.169], [4.173, 9.574, 24.162], [7.989, 4.097, 13.995], [9.426, 9.571, 24.167], [8.276, 0.825, 24.595], [5.427, 6.072, 22.586], [2.705, 6.074, 22.782], [1.589, 4.324, 23.073], [3.757, 6.238, 19.62], [1.407, 4.306, 20.878], [7.244, 6.096, 20.189], [9.422, 6.07, 24.168], [5.467, 4.327, 24.546], [6.83, 7.922, 20.914], [1.454, 0.81, 20.97], [0.217, 7.826, 24.535], [3.993, 6.409, 17.56], [1.551, 9.537, 18.564], [1.59, 7.825, 23.065], [9.343, 3.05, 14.73], [8.275, 4.324, 24.597], [7.853, 5.798, 15.199], [0.216, 4.32, 24.543], [7.971, 4.306, 17.638], [9.337, 10.39, 19.744], [0.539, 9.587, 20.4], [0.694, 7.829, 17.686], [4.163, 1.743, 17.097], [6.838, 7.819, 23.067], [10.34, 6.046, 16.885], [2.702, 2.576, 22.785], [4.082, 8.076, 20.106], [1.761, 6.333, 18.92], [5.599, 5.693, 19.249], [0.178, 2.566, 22.587], [2.505, 0.689, 17.513], [7.957, 6.07, 22.775], [4.138, 9.67, 17.17], [5.424, 2.582, 22.586], [6.84, 0.824, 23.067], [2.702, 9.575, 22.774], [8.342, 9.247, 18.432], [5.466, 0.826, 24.534], [5.88, 0.592, 17.307], [2.37, 2.539, 20.311], [8.276, 7.817, 24.595], [9.149, 5.374, 19.963], [7.952, 2.576, 22.78], [3.026, 7.828, 24.592], [7.935, 0.312, 17.257], [4.173, 2.576, 24.172], [4.092, 0.98, 20.177], [1.587, 0.824, 23.068], [4.697, 1.332, 13.132], [3.026, 0.823, 24.593], [10.024, 7.894, 19.398], [0.175, 9.575, 22.582], [5.467, 7.825, 24.538], [5.272, 9.666, 20.488], [5.569, 2.529, 20.4], [3.026, 4.328, 24.602], [4.175, 6.075, 24.171], [0.404, 6.107, 20.443], [5.425, 9.57, 22.579], [7.683, 7.112, 18.216], [6.609, 0.822, 20.98], [6.862, 4.132, 20.926], [0.182, 6.07, 22.588], [6.323, 2.2, 18.578], [0.216, 0.819, 24.541], [7.949, 9.572, 22.785], [0.481, 6.53, 14.043], [5.958, 0.461, 15.278], [1.594, 2.16, 18.587], [8.498, 5.89, 17.002], [5.264, 4.053, 16.987], [4.755, 7.743, 14.978], [2.039, 7.92, 16.064], [1.601, 0.545, 15.888], [1.389, 7.824, 21.053], [8.937, 2.549, 19.596], [3.844, 7.929, 16.51], [0.179, 3.31, 11.138], [3.95, 3.769, 19.974], [6.344, 2.989, 14.693], [9.596, 8.702, 16.902], [6.269, 9.612, 18.742], [6.459, 7.298, 12.961], [3.001, 10.001, 13.868], [9.586, 0.609, 15.143]]}, "structure_after_r2SCAN": {"cell_angstrom": [10.5, 10.5, 30.0], "elements": "Si O Si O O Si Si O Si O O O O Si O Si O O O O Si O Si O O Si Si Si O O O O Si O O Si O O O Si O O O Si O Si O O O O O O O Si Si O O O O O O O Si Si Si O Si O O Si O O Hf Hf Hf Hf Hf O O O Hf Hf O Hf Hf O O O O O O Hf O O O O O O Hf Hf O Hf O O O O O O Hf O O O Hf O Hf O Hf Hf O O O O O Hf O Hf O O O O O Hf Hf O Hf Hf O O O O O O O O Ba O O Ta Ba O O O O Ba Ta O O O O O Ba Ba Ba", "tags": "1111001010010000000001011110000101010010101000101011001100011111111100112221222221112211211212121111121211121212221211212212121212211221211121221111111111111111111", "positions_angstrom": [[7.211, 4.783, 9.201], [4.39, 3.219, 11.855], [0.936, 1.811, 11.298], [6.289, 9.376, 12.036], [0.617, 8.298, 5.889], [5.634, 7.336, 8.57], [5.457, 4.304, 11.479], [6.863, 6.361, 9.02], [10.398, 9.666, 12.095], [8.092, 10.269, 7.966], [0.619, 5.64, 6.025], [5.02, 8.139, 9.838], [3.835, 1.949, 5.399], [0.667, 4.243, 6.855], [4.625, 6.351, 7.744], [8.202, 0.136, 6.371], [4.425, 3.103, 7.64], [7.179, 9.641, 5.559], [0.771, 4.534, 8.454], [8.822, 2.155, 8.6], [4.677, 1.736, 8.479], [5.98, 4.085, 9.959], [8.435, 2.931, 7.233], [2.661, 9.224, 9.477], [6.711, 4.437, 12.467], [3.188, 6.25, 11.557], [3.931, 1.629, 11.581], [1.352, 7.004, 6.485], [7.817, 1.752, 6.248], [5.42, 7.312, 5.398], [9.778, 3.491, 6.533], [0.287, 9.216, 10.586], [3.579, 0.453, 6.042], [7.424, 1.07, 13.029], [2.006, 3.444, 6.422], [3.823, 8.974, 10.569], [9.753, 10.49, 5.891], [1.272, 7.04, 8.119], [3.313, 7.905, 11.717], [5.799, 8.831, 5.964], [3.914, 10.364, 11.373], [2.869, 7.014, 5.937], [2.349, 1.797, 12.086], [7.788, 0.97, 9.014], [6.238, 1.427, 8.803], [0.658, 9.84, 6.387], [8.545, 4.56, 10.073], [2.009, 0.063, 5.832], [0.163, 5.917, 10.508], [0.725, 9.852, 7.996], [7.987, 0.494, 10.533], [0.716, 8.985, 13.276], [3.978, 0.544, 7.62], [3.627, 3.347, 6.245], [9.819, 4.619, 11.06], [1.176, 1.052, 9.88], [5.976, 8.555, 7.557], [4.214, 4.76, 5.646], [7.401, 4.099, 7.756], [2.363, 5.67, 12.756], [10.491, 0.812, 12.204], [3.992, 1.812, 9.923], [6.1, 1.334, 14.0], [1.238, 5.878, 9.273], [7.531, 10.322, 11.94], [4.77, 5.796, 11.573], [1.235, 9.976, 9.485], [9.335, 4.932, 12.574], [4.566, 9.791, 5.481], [4.319, 6.324, 6.141], [8.814, 9.376, 12.43], [2.662, 5.896, 10.04], [6.887, 3.842, 22.958], [9.474, 2.089, 24.057], [4.224, 9.091, 24.05], [8.087, 3.871, 13.932], [9.476, 9.088, 24.054], [8.327, 0.342, 24.482], [5.478, 5.59, 22.474], [2.756, 5.591, 22.67], [1.64, 3.842, 22.961], [3.852, 5.775, 19.498], [1.471, 3.836, 20.775], [7.325, 5.627, 20.075], [9.473, 5.587, 24.056], [5.518, 3.844, 24.433], [6.904, 7.451, 20.809], [1.536, 0.337, 20.864], [0.268, 7.344, 24.423], [4.096, 6.018, 17.454], [1.664, 9.087, 18.475], [1.64, 7.342, 22.953], [9.451, 2.845, 14.672], [8.326, 3.842, 24.485], [7.97, 5.551, 15.132], [0.267, 3.837, 24.431], [8.074, 3.886, 17.476], [9.436, 9.935, 19.598], [0.623, 9.12, 20.287], [0.824, 7.373, 17.577], [4.261, 1.337, 17.055], [6.889, 7.337, 22.955], [10.488, 5.608, 16.788], [2.753, 2.094, 22.673], [4.18, 7.601, 20.01], [1.859, 5.869, 18.818], [5.694, 5.223, 19.126], [0.229, 2.084, 22.475], [2.619, 0.271, 17.475], [8.008, 5.588, 22.663], [4.252, 9.276, 17.087], [5.475, 2.1, 22.474], [6.891, 0.342, 22.955], [2.753, 9.092, 22.662], [8.455, 8.788, 18.287], [5.516, 0.343, 24.422], [5.994, 0.188, 17.22], [2.451, 2.08, 20.229], [8.327, 7.334, 24.482], [9.233, 4.929, 19.812], [8.003, 2.093, 22.668], [3.077, 7.345, 24.48], [8.047, -0.13, 17.121], [4.224, 2.093, 24.06], [4.171, 0.515, 20.028], [1.638, 0.341, 22.956], [4.75, 1.247, 13.116], [3.077, 0.34, 24.481], [10.13, 7.446, 19.27], [0.226, 9.093, 22.469], [5.518, 7.342, 24.426], [5.377, 9.189, 20.368], [5.655, 2.063, 20.29], [3.076, 3.845, 24.49], [4.226, 5.592, 24.059], [0.492, 5.635, 20.327], [5.476, 9.087, 22.467], [7.77, 6.678, 18.138], [6.672, 0.346, 20.873], [6.942, 3.657, 20.81], [0.233, 5.587, 22.476], [6.446, 1.769, 18.479], [0.267, 0.337, 24.429], [8.0, 9.089, 22.673], [0.505, 6.432, 13.98], [6.037, 0.214, 15.176], [1.656, 1.731, 18.514], [8.638, 5.49, 16.918], [5.315, 3.655, 16.883], [4.904, 7.409, 14.876], [2.167, 7.536, 15.964], [1.726, 0.198, 15.84], [1.458, 7.351, 20.943], [9.05, 2.108, 19.413], [3.976, 7.543, 16.403], [0.206, 3.242, 11.092], [4.033, 3.313, 19.896], [6.45, 2.778, 14.675], [9.71, 8.214, 16.762], [6.388, 9.168, 18.626], [6.676, 7.144, 12.901], [3.196, 9.765, 13.855], [9.745, 0.404, 15.095]]}, "run_times": ["melt and quench of 2 cells with the learned potential PET-MAD, 64 runs (163 atoms): 2,052 to 5,131 s each on 4 vCPUs (AMD EPYC, Intel Xeon).", "r²SCAN relaxation, 128 runs (163 atoms): 124 to 1,197 s each on 16 vCPUs (AMD EPYC, Intel Xeon).", "HSE06 single point, 4 runs (163 atoms): 412 to 1,347 s each on 16 vCPUs (AMD EPYC, Intel Xeon)."]}